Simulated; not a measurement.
{"film": "Mo", "face": "Mo(110)", "precursor": "MoBr4", "co_reactants": ["(CH3)3CNH2"], "about": "A calculated cycle of thermal atomic layer deposition (ALD), in growth on one face of the film itself, so it says nothing of nucleation on another material. Its values are calculated, and use a measurement only where they say so. The precursor and the process may never have been tried, and volatility wasn't calculated. * marks an adsorbed species, (g) a gas and (s) a solid. Formulas show which atoms are joined, and no multiple bonds.", "caveat": "In rev-vdW-DF2's tests of this slab with Cl, CO and an adatom, a finer k-mesh than the energies' moved an energy of adsorption by up to 0.03 eV (1.5%), a wider cell (where the site was the same) by 0.02 eV (0.8%), and more held layers by 0.02 eV (0.9%), where the percentages are of those energies' mean size.", "series": ["Thermal ALD on Mo(110) with (CH3)3CNH2, in which the metal's precursor changes", "Thermal ALD on Mo(110) from MoBr4, in which the co-reactant changes", "Thermal ALD from MoBr4 and (CH3)3CNH2, in which the film or its face changes"], "conditions": "MoBr4 at 10 Pa for 2 s, then (CH3)3CNH2 at 100 Pa for 10 s, each followed by 5 s in vacuum.", "method": {"slab": "The slab was cut from the crystal at rev-vdW-DF2's lattice (a = 3.149 Å), and is 6.7 Å thick, with its lowest 50% of atoms held.", "dft": "Plane-wave PAW DFT in our DFT code. Each adsorbed fragment and each step was calculated alone on a slab about 11 to 14 Å wide. Learned potentials proposed poses and paths, and rev-vdW-DF2 gave the structures and the adsorbates' harmonic vibrations. r²SCAN+rVV10, optB88-vdW and RPBE are single points on those. optB88-vdW is close kin to rev-vdW-DF2, so their agreement shows little. RPBE has no dispersion, and can leave a molecule unbound on those structures, which acts as a false barrier to its landing, so its kinetics means little for bulky precursors.", "network": "The steps were listed by rule: the loss of each ligand, the scissions of small fragments, chosen transfers of H and of ligands, and the ways to volatile products. A step outside that list may be faster. A metal complex or silane that any of our cycles doses is taken only in the pose in which it lands, even where a step makes it on the face. Some have a form that is lower by 0.2 to about 2 eV, so such a step can be far too slow. A larger ligand breaks down only by the one or two routes that a rough search with the learned potential PET-MAD found easiest, and takes H in one order. That choice matters: for one Ru precursor, adding other cycles' carbon fragments cut the growth 7 to 600 times, and the precursor's own deposition thousands of times.", "rates": "Harmonic transition-state theory, on the adsorbates' own modes less a saddle's lowest, with those under 50 cm⁻¹ raised to that, and ideal gases with their full entropy. There's no tunnelling, and equivalent paths count once. Diffusion and a molecule's landing in its adsorbed state are assumed to have no barrier. An atom joins or leaves a solid, with no barrier, as a bare adatom. On a flat face a lone one usually lies well above the solid, so the last ligand may leave more easily at a real step or island. A metal atom can also do so with one of the face's O, as at a kink, and in a further run with one halogen. Either can give etching, which may or may not be real. Where DFT's layers of a compound film's own elements, or of Al or Zn, gather into islands, atoms also pass straight between those and the solids, which can speed etching as well as growth, though a step's values are a lone adatom's. Other atoms first have to leave theirs.", "simulation": "Our own mean-field rate equations, with 15 sites a nm² and nothing fitted to measurements, ran from the clean face for up to 100 cycles. Residues can go on building up for thousands, so even a growth that isn't marked as still changing may later fall, or stop. By-products never return, one with a metal, Si or B but no C or H leaves no faster than its vapour pressure in that functional allows (where it isn't also a reactant, and the calculated solids and 100 Pa of O2 can make it up; RPBE's is often many powers of ten above the others', and can give false etching), and the face keeps its structure. In a cycle, residues stay on top and block the face, and a solid that their chemical potentials favour is only noted. The precursor was also run by itself, on the steps that all its cycles on this face share, and once more with its metal's carbides, nitrides, oxides and phosphides free to grow and one atomic layer of the film within reach. Any carbon of its own can also become graphite, with no barrier, in a third such run, and in no other. In those three its own O, and its N except on a nitride, are crowded as its other fragments are. No other solid has a surface of its own, so the model can miss the growth of an oxide that ends a real window. The cycles ended sooner only where they repeated exactly, or were very slow to integrate. Any others are marked as still changing if their deposit varied by over 5% plus 0.005 atoms a nm² in the last 30, unless they swing. A swing's mean can depend on the time steps. Bare foreign adatoms that are under 1e-20 a site name no solid, unless the face also holds islands of them, or bare carbon chains.", "crowding": "A fragment's binding weakens as in DFT's layers of it, or of one with the same two or more atoms other than H, and steeply beyond the densest, which a small cell can make too sharp for a large ligand. Any other, and NH3, is raised by the layer's spreading pressure times its van der Waals footprint, and if it's volatile by at most its binding. Any attraction in DFT's layers is left out, unless single atoms gather into islands. A gas with a calculated vapour pressure counts as volatile above 1e-4 Pa, a sharp switch that can itself start or stop the growth. Only this cycle's own layers lend their curves, so another cycle on this face may crowd the same fragment differently. A molecule that may lie on top of the layer takes almost no room, so one that evaporates slowly can pile up past a layer. A metal complex's saddle is raised as its reactants are, and any other by the mean of its two sides. There are no hydrogen bonds between unlike species, so NH3 and H2O are hindered too much. In 5678 of our rev-vdW-DF2 calculations of a fragment or a saddle in a layer of another, made after this rule was chosen, the mean rise was 0.52 eV, and 0.80 eV by this rule, whose mean error was 0.50 eV (77% of the rises' mean size). 40% of those layers were of O, CO, Cl or F, and 75% on pure metals. A full layer can jam, since a step's products need their whole size in it, which can give a false lack of growth. Growth can be very sensitive to those sizes: making one residue 7% smaller cut one cycle's a hundredfold, and giving fragments that differ only in H their own sizes, in place of one, moved some onsets by over 200 K, in several functionals alike. The model also assumes that H crowds only H, that bare metal atoms crowd only each other, that a co-reactant's own O, N, halogen, Si, B, Al or Zn species crowd only each other (but for O beside a halide or oxide precursor), and that all the rest crowd each other. In DFT's layers those groups do crowd each other. The assumption stands in for a real layer's defects and for reactions on top of it, so the groups' amounts can add up to more than a real face holds. One further run has a single group. Where a layer was calculated in two cells, and its lone fragment binds more strongly in the wider one than in the narrower, that gain is left out, as is any smaller repulsion."}, "checks_against_measurements": ["This model missed our pass mark against published processes (70% of each outcome right, and temperatures within 50 K, better than guessing their median and 75% in order). So did an earlier version, whose cases guided its changes. It ran at its own doses, on flat faces, and is fitted to no case, but wasn't built blind to any. Growth counted, self-limited or not, at any temperature that the paper tried, unless one foreign solid stayed favoured. The figures are rev-vdW-DF2's. Its new cases are too few for a pass. Of 6 processes that grew the metal, it grew it in 3, but all of those are just old cases with one more dose. In 6 that grew an oxide or a nitride, it grew no metal, but nothing else either. For 7 precursors, its temperatures of decomposition were a mean 219 K from the published ones (42% of the absolute temperature; +162 K with its sign), or 120 K (23%; +40 K) if their carbon can become graphite, against 85 K for guessing their median. Many of the published ones are only upper bounds, and one is disputed. On the old cases, which are no test of the changes, it grew the metal in 19 of the 24 that did (RPBE in 4, and rev-vdW-DF2 in 2 if every adsorbate crowds every other), and wrongly in 3 of the 11 that didn't. It was off by 78 K (16%; +58 K) in 18 lowest reported temperatures of growth, against 47 K for guessing, and by 267 K (50%; +255 K) in 8 of decomposition, or 126 K (24%; +37 K) with graphite, against 86 K. Temperatures outside 50 to 650 °C count as those ends, and without graphite 9 of the 15 precursors didn't decompose below 650 °C. Most of the processes that grew the metal burn the ligands of Ru, Rh or Ir, and none confirms the model's growth from a chloride, or of a silicide or an aluminide.", "Against the tabulated enthalpies of 26 whole reactions of 12 precursors (halides, carbonyls and RuO₄), for each molecule of precursor, the mean absolute error was 1.57 eV (47% of the mean size) in rev-vdW-DF2, 1.59 (47%) in r²SCAN+rVV10, 1.94 (57%) in optB88-vdW and 1.76 (52%) in RPBE. Every one was too far uphill in every method, so the methods' spread doesn't show this error. VASP repeated three of them in all but RPBE, and was a further 0.05 to 0.36 eV uphill (2% to 13% of the error). In rev-vdW-DF2, 93 differences between them of over 0.3 eV (5.1 on average) were 15% off, and 95% had the right sign. So rev-vdW-DF2 missed our pass mark (0.5 eV and 15%). For 3 that burn two precursors' ligands, the mean absolute error was 5.53 eV (8.9% of the mean size) in rev-vdW-DF2, 4.46 (7.1%) in r²SCAN+rVV10, 5.67 (9.1%) in optB88-vdW and 4.88 (7.8%) in RPBE. So rev-vdW-DF2 missed our pass mark (the same).", "Against 15 barriers of small molecules on Ru, Rh, Ir and NiAl, derived from measurements (three are those of functionals that match molecular beams, one of them RPBE), the mean absolute error was 0.41 eV (46% of the mean size) in rev-vdW-DF2, 0.50 (55%) in r²SCAN+rVV10, 0.35 (39%) in optB88-vdW and 0.16 (18%) in RPBE. On average rev-vdW-DF2 put the 7 from the gas 0.56 eV (77%) too low, the 5 splittings on the surface 0.29 eV (31%) too low and the 3 recombinations 0.28 eV (22%) too high. In rev-vdW-DF2, 29 differences between them of over 0.2 eV (0.87 on average) were 58% off, and 86% had the right sign. So rev-vdW-DF2 missed our pass mark (0.2 eV and 25%, with differences under 50% off and 85% right in sign). RPBE met it. Trends between faces are barely tested. No measured case had a halogen, a precursor or a large ligand, or was on Mo or a silicide.", "Against 9 binding energies of H, O and small molecules on Ru, Rh and Ir, derived from measurements, the mean absolute error was 0.33 eV (29% of the mean size) in rev-vdW-DF2, 0.49 (43%) in r²SCAN+rVV10, 0.33 (29%) in optB88-vdW and 0.29 (25%) in RPBE. In rev-vdW-DF2, all of them were too strong. RPBE's error is mostly that of NH₃ and two alkanes, which it binds too weakly or not at all. In rev-vdW-DF2, 7 differences between them of over 0.2 eV (0.61 on average) were 25% off, and 100% had the right sign. So rev-vdW-DF2 missed our pass mark (0.2 eV and 25%, with differences under 50% off and 85% right in sign). Trends between faces are barely tested. No measured case had a halogen, a precursor or a large ligand, or was on Mo or a compound."], "this_network": {"fragments": 80, "steps": {"with a saddle": 109, "with no saddle on their lowest proposed path": 3, "with an estimated top": 6, "dropped, since a fragment of theirs falls apart by itself": 2, "left out for want of a value": 1}, "layers": 12, "left_out": ["NH3* + Br* → NH2* + HBr*"]}, "how_steps_are_given": "Each functional's list is the reaction energy and the barrier (electronic, in eV), and log10 of the rate constant per second at 200, 300 and 400 °C. All are for the bare face, and count from reactants that lie apart, so crowding changes them. A rate is the constant times each reactant's coverage, and a landing's is for one site at its dose's pressure. The bonds and the prefactor are rev-vdW-DF2's, and the prefactor goes with the electronic barrier at 300 °C. The lists of fastest steps rank only scissions, chosen transfers and desorption, and not additions or most other reverse steps, which may be faster.", "cycle": {"simulation": "rev-vdW-DF2's at 400 °C", "outcome": "no growth of Mo", "route": "A closed route for one unit of film, which doesn't run at any useful rate. It's pieced together from the commonest steps in any of that simulation's cycles, with a preference for taking up a co-reactant and for ordinary by-products.", "net": {"reaction": "MoBr4(g) + 4/3 (CH3)3CNH2(g) → Mo(s) + 4/3 CH3C(CH2)CH3(g) + 2/3 N2(g) + 4 HBr(g)", "electronic energy, and free energy at 200, 300 and 400 °C with each gas at 1 bar, in eV": {"rev-vdW-DF2": [2.87, -0.08, -0.58, -1.08], "r²SCAN+rVV10": [3.58, 0.63, 0.13, -0.37], "optB88-vdW": [3.09, 0.13, -0.36, -0.86], "RPBE": [2.58, -0.37, -0.87, -1.36]}, "agreement": "The functionals disagree on the sign at 300 °C, where they differ by up to 1.00 eV, or 206% of its mean size.", "by_other_methods": {"about": "Enthalpy at 298 K, partly from measurement. The gases and the solid's free atoms are in each method, in Gaussians, with rev-vdW-DF2's vibrations. The atoms condense by their elements' measured enthalpies of sublimation (CRC Handbook, 2000), and a compound forms from its elements in rev-vdW-DF2. It has no spin–orbit coupling, whose lowering of a heavy atom would put deposition further downhill. No rate or simulation uses it. Against the tabulated enthalpies of 12 reductions of gaseous halides and oxides by H₂, the mean absolute error was 0.46 eV (20% of the mean size) in ωB97M-V, 0.55 (23%) in ωB97M(2) and 0.35 (15%) in CCSD(T). So ωB97M-V missed our pass mark (0.5 eV and 15%). On the 26 reactions by which the slabs' methods were checked, the mean absolute error was 0.72 eV (21% of the mean size) in ωB97M-V, 0.85 (25%) in ωB97M(2) and 0.32 (9.4%) in CCSD(T). On the 3 that burn ligands, the mean absolute error was 1.68 eV (2.7% of the mean size) in ωB97M-V, 1.68 (2.7%) in ωB97M(2) and 0.32 (2.1%) in CCSD(T) (on the 1 that gave a value). No scored case had Rh or Ir.", "enthalpy_at_25_°C_eV": {"CCSD(T)": 1.31, "ωB97M-V": 1.3, "ωB97M(2)": 1.71}}}, "doses": [{"dose": "MoBr4", "sum": "MoBr4(g) → Mo(s) + 4 Br*", "steps": [{"step": "MoBr4(g) → MoBr4*", "rev-vdW-DF2": [-6.38, 0.0, 3.6, 3.6, 3.5], "r²SCAN+rVV10": [-6.63, 0.0, 3.6, 3.6, 3.5], "optB88-vdW": [-6.23, 0.0, 3.6, 3.6, 3.5], "RPBE": [-4.08, 0.0, 3.6, 3.6, 3.5]}, {"step": "MoBr4* → MoBr2* + 2 Br*, with no saddle by assumption", "note": "Many starts of MoBr4* fell apart as they relaxed on the learned potential PET-MAD, so the simulation lets it split and rejoin with no saddle, beside any path that has one. DFT didn't test that.", "reaction_energy_eV": {"rev-vdW-DF2": -0.76, "r²SCAN+rVV10": -0.69, "optB88-vdW": -0.8, "RPBE": -1.07}}, {"step": "MoBr2* → MoBr* + Br*", "rev-vdW-DF2": [-0.09, 0.23, 10.0, 10.5, 10.8], "r²SCAN+rVV10": [-0.15, 0.16, 10.8, 11.1, 11.3], "optB88-vdW": [-0.06, 0.29, 9.4, 9.9, 10.3], "RPBE": [-0.02, 0.43, 7.9, 8.7, 9.3], "bonds_at_the_saddle": "Mo–Br 3.33 Å", "log10_prefactor": 12.5}, {"step": "MoBr* → Mo* + Br*", "note": "Its lowest proposed path had no saddle. Any further barrier is the height of a pose on that path over the lowest one.", "rev-vdW-DF2": [-0.31, 0.0, 13.0, 13.1, 13.1], "r²SCAN+rVV10": [-0.32, 0.0, 13.0, 13.1, 13.1], "optB88-vdW": [-0.29, 0.0, 13.0, 13.1, 13.1], "RPBE": [-0.22, 0.0, 12.9, 12.8, 12.7], "log10_prefactor": 13.1}, {"step": "Mo* → Mo(s)", "reaction_energy_eV": {"rev-vdW-DF2": -1.12, "r²SCAN+rVV10": -1.18, "optB88-vdW": -1.03, "RPBE": -0.99}}]}, {"dose": "(CH3)3CNH2", "sum": "4/3 (CH3)3CNH2(g) + 4 Br* → 4/3 CH3C(CH2)CH3(g) + 2/3 N2(g) + 4 HBr(g)", "steps": [{"step": "(CH3)3CNH2(g) → (CH3)3CNH2*", "times": "4/3", "rev-vdW-DF2": [-1.34, 0.0, 5.0, 4.9, 4.9], "r²SCAN+rVV10": [-1.49, 0.0, 5.0, 4.9, 4.9], "optB88-vdW": [-1.4, 0.0, 5.0, 4.9, 4.9], "RPBE": [-0.36, 0.0, 4.2, 3.8, 3.5]}, {"step": "(CH3)3CNH2* → (CH3)3CNH* + H*", "times": "4/3", "rev-vdW-DF2": [-0.88, 0.67, 7.3, 8.3, 8.9], "r²SCAN+rVV10": [-0.97, 0.68, 7.2, 8.2, 8.9], "optB88-vdW": [-0.83, 0.75, 6.5, 7.6, 8.4], "RPBE": [-0.57, 0.92, 4.7, 6.1, 7.1], "bonds_at_the_saddle": "N–H 1.34 Å", "log10_prefactor": 14.2}, {"step": "(CH3)3CNH* → (CH3)3CN* + H*", "times": "4/3", "rev-vdW-DF2": [-1.12, 0.32, 11.5, 11.9, 12.1], "r²SCAN+rVV10": [-1.22, 0.32, 11.5, 11.9, 12.1], "optB88-vdW": [-1.13, 0.36, 11.1, 11.5, 11.8], "RPBE": [-1.04, 0.35, 11.2, 11.6, 11.9], "bonds_at_the_saddle": "N–H 1.27 Å", "log10_prefactor": 14.6}, {"step": "(CH3)3CN* → CH3C(CH2)(CH3)N* + H*", "times": "4/3", "rev-vdW-DF2": [-0.26, 0.86, 5.0, 6.4, 7.3], "r²SCAN+rVV10": [-0.32, 0.9, 4.6, 6.0, 7.0], "optB88-vdW": [-0.15, 0.95, 4.1, 5.6, 6.7], "RPBE": [-0.01, 1.01, 3.5, 5.1, 6.2], "bonds_at_the_saddle": "C–H 1.56 Å", "log10_prefactor": 14.0}, {"step": "CH3C(CH2)(CH3)N* → CH3C(CH2)CH3* + N*", "times": "4/3", "rev-vdW-DF2": [-0.36, 0.66, 6.8, 8.0, 8.8], "r²SCAN+rVV10": [-0.44, 0.67, 6.7, 7.9, 8.7], "optB88-vdW": [-0.36, 0.67, 6.8, 7.9, 8.8], "RPBE": [-0.37, 0.68, 6.7, 7.8, 8.7], "bonds_at_the_saddle": "C–N 2.00 Å", "log10_prefactor": 13.8}, {"step": "CH3C(CH2)CH3* → CH3C(CH2)CH3(g)", "times": "4/3", "rev-vdW-DF2": [1.6, 1.6, 0.5, 3.5, 5.5], "r²SCAN+rVV10": [1.81, 1.81, -1.8, 1.6, 3.9], "optB88-vdW": [1.51, 1.51, 1.4, 4.2, 6.2], "RPBE": [0.38, 0.38, 13.0, 13.1, 13.1], "log10_prefactor": 17.5}, {"step": "Br* + H* → HBr*", "times": "4", "rev-vdW-DF2": [2.56, 2.64, -13.7, -8.8, -5.3], "r²SCAN+rVV10": [2.78, 2.86, -16.1, -10.8, -7.0], "optB88-vdW": [2.56, 2.62, -13.5, -8.6, -5.2], "RPBE": [2.48, 2.48, -12.5, -7.8, -4.5], "bonds_at_the_saddle": "Br–H 1.47 Å", "log10_prefactor": 14.4}, {"step": "HBr* → HBr(g)", "times": "4", "rev-vdW-DF2": [0.52, 0.52, 9.7, 10.5, 11.1], "r²SCAN+rVV10": [0.58, 0.58, 9.0, 9.9, 10.6], "optB88-vdW": [0.5, 0.5, 9.8, 10.6, 11.2], "RPBE": [-0.05, 0.0, 13.0, 13.1, 13.1], "log10_prefactor": 15.1}, {"step": "2 N* → N2*", "times": "2/3", "rev-vdW-DF2": [1.97, 2.59, -13.7, -8.9, -5.6], "r²SCAN+rVV10": [2.1, 2.78, -15.8, -10.7, -7.0], "optB88-vdW": [2.07, 2.63, -14.1, -9.3, -5.8], "RPBE": [2.01, 2.6, -13.8, -9.0, -5.6], "bonds_at_the_saddle": "N–N 1.82 Å", "log10_prefactor": 13.8}, {"step": "N2* → N2(g)", "times": "2/3", "rev-vdW-DF2": [1.61, 1.61, -0.6, 2.4, 4.4], "r²SCAN+rVV10": [1.8, 1.8, -2.6, 0.7, 3.0], "optB88-vdW": [1.5, 1.5, 0.6, 3.3, 5.2], "RPBE": [0.78, 0.78, 8.3, 9.7, 10.6], "log10_prefactor": 16.5}]}]}, "competing_reactions": {"fastest_steps_of_each_reactant_and_ligand": {"MoBr4*": [{"step": "MoBr4* → MoBr2* + 2 Br*, with no saddle by assumption", "values": "as above"}, {"step": "MoBr4* → MoBr* + 3 Br*", "note": "Its top isn't a converged saddle, but is held where a learned potential's was. In DFT further bonds parted beyond its top. No minimum was found for MoBr3*, whose pieces stand for it.", "rev-vdW-DF2": [-0.85, 0.0, 12.1, 12.1, 12.1], "r²SCAN+rVV10": [-0.84, 0.0, 12.2, 12.1, 12.1], "optB88-vdW": [-0.86, 0.0, 12.1, 12.1, 12.1], "RPBE": [-1.09, 0.0, 12.1, 12.1, 12.1], "log10_prefactor": 12.1}, {"step": "MoBr4* → MoBr4(g)", "rev-vdW-DF2": [6.38, 6.38, -49.0, -37.4, -29.2], "r²SCAN+rVV10": [6.63, 6.63, -51.6, -39.5, -31.0], "optB88-vdW": [6.23, 6.23, -47.4, -36.1, -28.1], "RPBE": [4.08, 4.08, -24.5, -17.1, -12.0], "log10_prefactor": 18.7}], "(CH3)3CNH2*": [{"step": "(CH3)3CNH2* → (CH3)3CNH* + H*", "values": "as above"}, {"step": "(CH3)3CNH2* → CH3C(CH2)(CH3)NH2* + H*", "rev-vdW-DF2": [-0.56, 0.64, 6.9, 7.8, 8.5], "r²SCAN+rVV10": [-0.65, 0.66, 6.7, 7.7, 8.3], "optB88-vdW": [-0.47, 0.72, 6.0, 7.1, 7.9], "RPBE": [-0.25, 0.87, 4.5, 5.8, 6.8], "bonds_at_the_saddle": "C–H 1.54 Å", "log10_prefactor": 13.4}, {"step": "(CH3)3CNH2* → (CH3)3CNH2(g)", "rev-vdW-DF2": [1.34, 1.34, 3.3, 5.6, 7.2], "r²SCAN+rVV10": [1.49, 1.49, 1.7, 4.3, 6.1], "optB88-vdW": [1.4, 1.4, 2.7, 5.1, 6.8], "RPBE": [0.36, 0.36, 13.0, 13.1, 13.1], "log10_prefactor": 17.4}]}, "the_precursor_alone": {"about": "One dose and purge of the precursor on the clean face at 400 °C, in rev-vdW-DF2's simulation.", "gases_given_off_less_taken_up_per_nm2": {"MoBr4(g)": -1.8, "Br2(g)": 0.088}, "left_on_each_nm2": {"Br*": 7.2}, "one_of_its_routes": "MoBr4(g) → Mo(s) + 4 Br*", "steps": [{"step": "MoBr4(g) → MoBr4*", "values": "as above"}, {"step": "MoBr4* → MoBr2* + 2 Br*, with no saddle by assumption", "values": "as above"}, {"step": "MoBr2* → MoBr* + Br*", "values": "as above"}, {"step": "MoBr* → Mo* + Br*", "values": "as above"}, {"step": "Mo* → Mo(s)", "values": "as above"}]}, "by_thermodynamics": {"about": "Each reactant's most favourable overall reaction by itself or with the film, whatever its rate, among the calculated solids and this network's gases, by rev-vdW-DF2's free energy at 300 °C.", "MoBr4": {"reaction": "Mo(s) + MoBr4(g) → 2 MoBr2(s)", "electronic energy, and free energy at 200, 300 and 400 °C with each gas at 1 bar, in eV": {"rev-vdW-DF2": [-2.62, -1.41, -1.17, -0.94], "r²SCAN+rVV10": [-2.61, -1.39, -1.16, -0.92], "optB88-vdW": [-2.76, -1.55, -1.31, -1.08], "RPBE": [-1.09, 0.12, 0.36, 0.59]}, "agreement": "The functionals disagree on the sign at 300 °C, where they differ by up to 1.67 eV, or 167% of its mean size."}, "(CH3)3CNH2": {"reaction": "10 Mo(s) + (CH3)3CNH2(g) → 4 Mo2C(s) + Mo2N(s) + 11/2 H2(g)", "electronic energy, and free energy at 200, 300 and 400 °C with each gas at 1 bar, in eV": {"rev-vdW-DF2": [-1.01, -4.74, -5.25, -5.78], "r²SCAN+rVV10": [-0.18, -3.91, -4.42, -4.95], "optB88-vdW": [-0.9, -4.63, -5.13, -5.66], "RPBE": [0.59, -3.14, -3.65, -4.18]}, "agreement": "The functionals agree on the sign at 300 °C, where they differ by up to 1.60 eV, or 35% of its mean size."}}, "decomposition_in_the_gas": {"method": "Single points in Gaussian bases in our DFT code, on PBE0-D3(BJ) structures, for the single steps that a search with the learned potential OrbMol-v2 found likeliest. Saddles have transition-state theory's rates, and bonds that break without one a ceiling, from rejoining at every collision. The rates are for 10 Pa of the vapour in 100 Pa of N2, and are forward ones alone, so less is lost where the products rejoin. Surfaces, chains and routes of several steps aren't counted, and can be far faster. Against 5 measured rates of silanes' and aluminium alkyls' eliminations at high pressure, the rates were off by a mean factor of 18.1 in ωB97M-V, 19.8 in PBE0-D3(BJ) and 86.0 in r²SCAN-D4. As free-energy barriers, in ωB97M-V, 8 differences between them of over 0.2 eV (0.68 on average) were 29% off, and 100% had the right sign. So ωB97M-V missed our pass mark (tenfold, with differences under 50% off and 85% right in sign). No transition metal's rate was checked, nor the slowing at low pressure. These rates aren't in the simulation.", "MoBr4": {"fastest_at_400_°C": "MoBr4 → MoBr3 + Br", "log10 of a ceiling on the calculated channels' forward rate per second at 200, 300 and 400 °C": {"ωB97M-V": [-12.1, -7.7, -4.7], "PBE0-D3(BJ)": [-14.4, -9.6, -6.3], "r²SCAN-D4": [-16.7, -11.4, -7.8], "ωB97M(2)": [-14.8, -9.8, -6.5], "CCSD(T)": [-13.7, -9.0, -5.8]}}, "(CH3)3CNH2": {"fastest_at_400_°C": "(CH3)3CNH2 → CH3C(CH3)NH2 + CH3", "log10 of a ceiling on the calculated channels' forward rate per second at 200, 300 and 400 °C": {"ωB97M-V": [-17.9, -11.6, -7.0], "PBE0-D3(BJ)": [-16.1, -9.9, -5.6], "r²SCAN-D4": [-13.8, -7.9, -3.9], "ωB97M(2)": [-18.6, -12.3, -7.6], "CCSD(T)": [-18.3, -11.8, -7.1]}}}}, "simulated_growth": {"about": "Simulated every 25 °C. Growth is the metal's atoms a nm² in the last cycle, and counts from 0.15. It's unlimited, as in chemical vapour deposition, if it's over 30 or if a dose of the precursor by itself still deposits over a quarter as much after 200 to 1,900 s of it, on the shared steps, which lack any traps or routes that this cycle's add. That deposit may then still be changing, by tenfold or more. What one reactant deposits otherwise is named at about that share, and etching is a net loss of the metal. Such rates assume an endless supply of gas. Self-limited growth needn't be saturated, since the cycle may clear the residues that stop a reactant by itself. A window is where growth is self-limited, the metal's share of the deposit is within 9 at.% of the film's, the precursor doesn't go on depositing with its residues, and no foreign solid is named. One is named only if it's favoured at the end of every dose (in unlimited growth, of the precursor's), among the elements and the incomplete set of compounds, nearly all binary, that were calculated. The face also has to hold over one atom a nm² of each of its foreign elements, even if only in whole ligands, so a solid may be favoured within a window too. Of several, the one that gains most for each of its atoms is named, though another may be more stable. All four functionals put every checked deposition from a halide, a carbonyl or RuO4 too far uphill, by about half of its enthalpy's mean size, so a lack of growth, or etching, may be false even where they agree.", "doubt": "Up to 400 °C the film is etched as MoBr3 in only some functionals (375 to 400 °C in RPBE), so that may be their error. At 375 °C that gas's vapour pressure is about 1e-4 Pa in rev-vdW-DF2, 1e-6 Pa in r²SCAN+rVV10, 1e-5 Pa in optB88-vdW and 1e7 Pa in RPBE.", "rev-vdW-DF2": {"outcomes": {"50 to 125 °C": "no growth of Mo, with solid MoBr2 favoured", "150 to 425 °C": "no growth of Mo", "450 to 525 °C": "unlimited growth", "550 to 650 °C": "unlimited growth, with solid C favoured"}, "°C": [100, 150, 200, 250, 300, 350, 400], "Mo in a cycle": [0, 0, 0, 0, 0, 0.02, 0.054], "Mo from the precursor alone": [0, 0, 0, 0, 0, 0.02, 0.054], "still_changing_in_the_last_cycle": "600 to 650 °C", "at_400_°C_where_the_cycles_give_no_growth": {"left_on_each_nm2": {"Br*": 7.2}, "most_limiting_step": "2 Br* → Br2(g), in the dose and purge of MoBr4. Its barrier on the bare face is 5.62 eV. Made ten times faster both ways, it raises the growth a few cycles later from 0.054 to 0.2, the most of 4 tried that pile up no residue. Over the last 20 of 200 more cycles the mean growth is 0.2 with that haste, and 0.054 without."}}, "r²SCAN+rVV10": {"outcomes": {"50 to 150 °C": "no growth of Mo, with solid MoBr2 favoured", "175 to 525 °C": "no growth of Mo", "550 °C": "unlimited growth", "575 to 650 °C": "unlimited growth, with solid C favoured"}, "°C": [100, 150, 200, 250, 300, 350, 400], "Mo in a cycle": [0, 0, 0, 0, 0, 0, 0], "Mo from the precursor alone": [0, 0, 0, 0, 0, 0, 0], "still_changing_in_the_last_cycle": "650 °C", "at_400_°C_where_the_cycles_give_no_growth": {"left_on_each_nm2": {"Br*": 7.2}, "most_limiting_step": "Br* → Br(g), in the dose and purge of MoBr4. Its barrier on the bare face is 4.24 eV. Made ten times faster both ways, it raises the growth a few cycles later from 0.00013 to 0.0011, the most of 5 tried that pile up no residue. Over the last 20 of 200 more cycles the mean growth is 0.0011 with that haste, and 0.00013 without."}}, "optB88-vdW": {"outcomes": {"50 to 150 °C": "no growth of Mo, with solid MoBr2 favoured", "175 to 450 °C": "no growth of Mo", "475 °C": "unlimited growth, with solid MoBr2 favoured", "500 to 550 °C": "unlimited growth", "575 to 650 °C": "unlimited growth, with solid C favoured"}, "°C": [100, 150, 200, 250, 300, 350, 400], "Mo in a cycle": [0, 0, 0, 0, 0, 0.0087, 0.022], "Mo from the precursor alone": [0, 0, 0, 0, 0, 0.0088, 0.022], "still_changing_in_the_last_cycle": "625 to 650 °C", "at_400_°C_where_the_cycles_give_no_growth": {"left_on_each_nm2": {"Br*": 7.2}, "most_limiting_step": "2 Br* → Br2(g), in the dose and purge of MoBr4. Its barrier on the bare face is 5.60 eV. Made ten times faster both ways, it raises the growth a few cycles later from 0.022 to 0.096, the most of 6 tried that pile up no residue. Over the last 20 of 200 more cycles the mean growth is 0.096 with that haste, and 0.022 without."}}, "RPBE": {"outcomes": {"50 to 350 °C": "no growth of Mo", "375 to 600 °C": "etching", "625 to 650 °C": "etching, with solid Mo2C favoured"}, "°C": [100, 150, 200, 250, 300, 350, 400], "Mo in a cycle": [0, 0, 0, 0, 0, -0.1, -1.0], "Mo from the precursor alone": [0, 0, 0, 0, 0, -0.1, -1.0], "at_350_°C_where_the_cycles_give_no_growth": {"left_on_each_nm2": {"Br*": 7.1}}}, "rev-vdW-DF2, if every adsorbate crowds every other": {"50 to 125 °C": "no growth of Mo, with solid MoBr2 favoured", "150 to 425 °C": "no growth of Mo", "450 to 550 °C": "unlimited growth", "575 to 650 °C": "unlimited growth, with solid C favoured"}, "rev-vdW-DF2, if a metal atom can join or leave the film with one halogen, as at a kink": {"50 to 125 °C": "no growth of Mo, with solid MoBr2 favoured", "150 to 425 °C": "no growth of Mo", "450 to 525 °C": "unlimited growth", "550 to 650 °C": "unlimited growth, with solid C favoured"}}, "one_simulated_cycle": {"about": "Cycle 100 of rev-vdW-DF2's simulation at 400 °C, on each nm². Only the largest amounts are given.", "doses": [{"dose": "MoBr4", "gases_given_off_less_taken_up": {"Br2(g)": 0.11, "MoBr4(g)": -0.056}, "left_after_its_purge": {"Br*": 7.2}}, {"dose": "(CH3)3CNH2", "gases_given_off_less_taken_up": {}, "left_after_its_purge": {"Br*": 7.2}}]}, "simulated_window_up_to_400_°C": {"rev-vdW-DF2": "none", "r²SCAN+rVV10": "none", "optB88-vdW": "none", "RPBE": "none", "agreement": "No functional has one.", "rev-vdW-DF2, if every adsorbate crowds every other": "none", "rev-vdW-DF2, if the steps whose tops weren't found have no barrier": "none", "rev-vdW-DF2, if a metal atom can join or leave the film with one halogen, as at a kink": "none"}}